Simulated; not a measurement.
{"formula": "PbH4Se", "space_group": "Cmcm", "property": "band gap", "method": {"name": "HSE06, without phonons or spin–orbit coupling, but for the values that name the coupling", "program": "dft", "known_error": "In our tests on 56 compounds of Tl, Pb or Bi, HSE06 without spin–orbit coupling missed the measured gap by 0.5 eV on average, and was usually too wide."}, "notes": ["HSE06's band edges were sought on its k-mesh, at points where the ground state's bands lie at or near their edges, and where its own levels pointed to a narrower gap. So a place that symmetry doesn't fix is usually taken from those bands, and is only rough.", "The change that spin–orbit coupling makes to the gap is from HSE06 made self-consistent with it.", "In our tests on 16 gaps under 4 eV, HSE06 with the coupling was 0.2 eV narrower than measured on average, and it can be 1 eV narrower in an ionic crystal.", "Coordinates of k are in the reciprocal axes of the conventional cell."], "values": {"band_gap_eV": 2.75, "gap_type": "indirect", "valence_top_at": "near k = (0, 0, 0.14)", "conduction_bottom_at": "near k = (0.52, 0.03, 0.45)", "least_direct_gap_eV": 2.9, "least_direct_gap_at": "near k = (0.52, 0.03, 0.45)", "band_gap_with_spin_orbit_eV": 2.2, "least_direct_gap_with_spin_orbit_eV": 2.33}, "structure": {"cell": {"a": 6.153, "b": 15.952, "c": 4.177}, "sites": [["Pb", "4c", 0, 0.1833, 0.25], ["H", "8g", 0.204, 0.426, 0.25], ["H", "8g", 0.2132, 0.9602, 0.25], ["Se", "4c", 0, 0.6991, 0.25]], "relaxed_in": "r²SCAN+rVV10", "starting_structure": "a calculated one from the Alexandria database"}, "ground_state": {"method": "r²SCAN+rVV10", "program": "dft", "energy_above_hull_meV_per_atom": 65, "band_gap_eV": 2.44, "band_gap_with_spin_orbit_eV": 1.86, "magnetic_order": "none"}, "run_times": {"this_property": ["HSE06 single point with band energies, 2 runs (12 atoms): 12 s (24 k-points, bands at 3 k-points) and 15 s (48 k-points, bands at 8 k-points) on 16 vCPUs (Intel Xeon).", "HSE06+SOC single point with band energies (12 atoms, 24 k-points, bands at 3 k-points): 79 s on 16 vCPUs (Intel Xeon).", "Together these used 28 vCPU-minutes."]}}